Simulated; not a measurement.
{"formula": "CuAlSe2", "space_group": "I-42d", "property": "the gap and the moments in a hybrid functional", "method": {"name": "a hybrid functional, starting from the crystal as relaxed in r²SCAN", "program": "dft", "settings": {"hybrid": "B3LYP"}, "run_in": "B3LYP", "as_run": ["The DFT code calculated the crystal as relaxed in r²SCAN, with no atom moved, in B3LYP, which has 20% exact exchange at every range, with parameters fitted to molecules."], "in_general": "Bands and any moments are made self-consistent in the hybrid from the ground state's magnetic order, with atoms held and without spin–orbit coupling. The less a crystal screens, the more exact exchange it needs. In our tests against 125 nonmagnetic solids' measured gaps, HSE06 was mostly nearer where PBE0 gave under 5 eV, which averaged 0.5 too wide. PBE0 was nearer above. Beyond 6.5 eV both fell short. The DFT code gives the levels and the moments, and our own scripts find the band edges among them."}, "notes": ["The DFT code calculated the crystal as relaxed in r²SCAN, with no atom moved, in B3LYP, which has 20% exact exchange at every range, with parameters fitted to molecules."], "structure": {"cell": {"a": 5.595, "c": 11.049}, "sites": [["Cu", "4a", 0, 0, 0], ["Al", "4b", 0, 0, 0.5], ["Se", "8d", 0.2526, 0.25, 0.125]], "relaxed_in": "r²SCAN", "starting_structure": "a measured one from the Crystallography Open Database"}, "values": {"band_gap_by_B3LYP_in_eV": 2.6}, "notes_on_the_results": {"notes": ["Band gap (B3LYP): 2.60 eV, direct, at Γ. r²SCAN's own gap is 1.50 eV, and direct."]}, "run_times": {"this_calculation": ["B3LYP single point with band energies (8 atoms, 5×5×5 k-mesh, bands at 4 k-points): 79 s on 16 vCPUs (Intel Xeon)."]}}